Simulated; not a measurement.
{"formula": "C8H14N2O7S2", "space_group": "P2/c", "property": "relaxed structure and formation energy", "method": {"name": "r²SCAN+rVV10", "program": "dft", "known_error": "On molecular and organic crystals with hydrogen in our tests, none with a Hubbard U, it put 14 formation energies 0.1 eV per atom below their measured enthalpies, and made volumes 5% too small, on average. Its competing phases and elements may have used any of our builds. Put on one zero, their energies agreed within 0.13 meV per atom in nine of ten, but about one magnetic run in fifty ended in another state."}, "notes": ["The hull is built from a list of measured and predicted phases of these elements, in the same method. Most of those were relaxed by a learned potential and then loosely by DFT, which in a few left the potential's cell as it was.", "The formation energy leaves out zero-point energy, which matters with so much hydrogen.", "The cohesive energy is relative to free atoms, and not to free molecules.", "An organic compound can lie far above the hull and still keep, since its bonds change only over high barriers.", "The groups are judged by their atoms' distances, and leave out bonds to metals.", "A label such as C1 counts that element's sites, in the structure's order.", "The formation energy is relative to graphite, H₂ molecules, O₂ molecules, N₂ molecules and orthorhombic S₈.", "Our list of phases has no other structure of this formula, so none was compared.", "In a crystal of molecules, the gap in r²SCAN+rVV10 was typically 35 to 45% narrower than by G₀W₀ in our tests."], "structure": {"cell": {"a": 8.293, "b": 5.356, "c": 14.816, "beta": 91.36}, "sites": [["C", "4g", 0.1898, 0.0984, 0.4806], ["C", "4g", 0.2803, 0.4487, 0.4034], ["C", "4g", 0.4174, 0.384, 0.8771], ["C", "4g", 0.424, 0.2626, 0.2232], ["H", "4g", 0.0528, 0.3472, 0.7955], ["H", "4g", 0.1034, 0.213, 0.5162], ["H", "4g", 0.1125, -0.0176, 0.2093], ["H", "4g", 0.1324, 0.0141, 0.4211], ["H", "4g", 0.2419, -0.0421, 0.5255], ["H", "4g", 0.3805, 0.2749, 0.8179], ["H", "4g", 0.4368, 0.251, 0.9326], ["O", "2e", 0, 0.7602, 0.25], ["O", "4g", 0.1401, 0.502, 0.8848], ["O", "4g", 0.1799, 0.125, 0.1898], ["O", "4g", 0.3231, 0.2519, 0.4526], ["N", "4g", 0.3159, 0.1021, 0.2441], ["S", "4g", 0.3866, 0.4758, 0.1349]], "relaxed_in": "r²SCAN+rVV10", "before_relaxation": {"source": "a measured one from the Crystallography Open Database", "space_group": "P2/c", "cell": {"a": 8.617, "b": 5.295, "c": 15.588, "beta": 93.21}, "sites": [["C", "4g", 0.1896, 0.1194, 0.4834], ["C", "4g", 0.2805, 0.4465, 0.4029], ["C", "4g", 0.4175, 0.4007, 0.8737], ["C", "4g", 0.4263, 0.2544, 0.223], ["H", "4g", 0.05, 0.336, 0.782], ["H", "4g", 0.1098, 0.237, 0.497], ["H", "4g", 0.1242, 0.0192, 0.2037], ["H", "4g", 0.1502, 0.0061, 0.4394], ["H", "4g", 0.2213, 0.0247, 0.5339], ["H", "4g", 0.3874, 0.3321, 0.8175], ["H", "4g", 0.4315, 0.2584, 0.9125], ["O", "2e", 0, 0.7635, 0.25], ["O", "4g", 0.1497, 0.4994, 0.8837], ["O", "4g", 0.1885, 0.1244, 0.1904], ["O", "4g", 0.3239, 0.258, 0.4529], ["N", "4g", 0.3211, 0.1036, 0.2453], ["S", "4g", 0.3966, 0.4536, 0.134]]}}, "values": {"formation_energy_eV_per_atom": -0.395, "energy_above_hull_meV_per_atom": 315, "cohesive_energy_eV_per_atom": 4.34, "band_gap_eV": 3.9, "gap_is_direct": true, "least_direct_gap_eV": 3.9, "density_g_per_cm3": 1.59, "volume_Å3_per_atom": 9.97, "magnetic_order": "none", "covalent_groups_of_non_metals_per_formula_unit": {"C8H12N2O6S2": 1, "H2O": 1}, "dimensions_of_bonding": 0, "is_polar": false, "nearest_neighbours_Å": {"H–O": 0.98, "C–H": 1.09, "C–O": 1.22, "C–N": 1.28, "C–S": 1.76}, "neighbours": {"C1": "3 H at 1.09 Å and 1 O at 1.45 Å", "C2": "2 O at 1.22 and 1.33 Å (123° apart) and 1 C at 1.51 Å", "C3": "2 H at 1.09 and 1.10 Å (107° apart), 1 C at 1.51 Å and 1 S at 1.80 Å (C–C–S 118°)", "C4": "1 N at 1.28 Å, 1 C at 1.47 Å (N–C–C 118°) and 1 S at 1.76 Å", "H1 and H3": "1 O at 0.98 to 0.99 Å, facing 1 O at 1.64 to 1.71 Å (O–H···O 172 to 175°)", "H2, H4, H5, H6 and H7": "1 C at 1.09 to 1.10 Å", "O1": "2 H at 0.98 Å (108° apart)", "O2": "1 C at 1.22 Å", "O3": "1 H at 0.99 Å and 1 N at 1.38 Å", "O4": "2 C at 1.33 and 1.45 Å (114° apart)", "N": "1 C at 1.28 Å and 1 O at 1.38 Å (C–N–O 112°)", "S": "2 C at 1.76 and 1.80 Å (102° apart)"}, "lowest_mixture_of_other_formulas": [{"formula": "(NH4)2SO4", "space_group": "Pna2_1", "share_of_atoms": 0.455, "formation_energy_eV_per_atom": -0.92, "structure_is_from": "the Materials Project"}, {"formula": "H2O", "space_group": "R-3", "share_of_atoms": 0.273, "formation_energy_eV_per_atom": -1.067, "structure_is_from": "the Materials Project"}, {"formula": "C", "share_of_atoms": 0.242}, {"formula": "S", "share_of_atoms": 0.03}], "energy_above_that_mixture_meV_per_atom": 315}, "measured": ["Measured at an unlisted temperature: a = 8.617 Å, b = 5.295 Å, c = 15.588 Å and β = 93.21° (Acta Crystallographica, Section E, 2004; COD 2204018). The relaxed volume is 7.3% smaller. In the measured cell, the relaxed fractional coordinates put every atom but H within 0.15 Å of its measured place, and every H within 0.42 Å. A measured place of H is often rough, above all where it was found with X-rays, which hardly see H and put it too near the atom that it is bonded to."], "notes_on_the_results": {"notes": ["DFT reaches this structure both by itself and after a learned potential has taken the relaxation's first steps. No distortion of lower symmetry was looked for, except any that an order of spins or orbitals brings, so the crystal may be unstable against one.", "Its volume ends 7% smaller than in the measured structure from which it began. The calculation leaves out thermal and zero-point expansion.", "The strongest bonds, judged by their lengths, form separate C₈H₁₂O₆N₂S₂ and H₂O groups, and the shortest contact between those is H–O at 1.64 Å. Between atoms other than H it is O–O at 2.63 Å.", "No moments survive from a start with parallel spins.", "The band gap is direct, at a point near k = (0.4, 0.5, 0.4). Here k is in the reciprocal axes of the conventional cell."]}, "run_times": {"relaxation_and_ground_state": ["The learned potential PET-MAD, first guess at the structure, which DFT may not use (66 atoms): 40 s on 4 vCPUs (AMD EPYC).", "r²SCAN+rVV10 single point, 2 runs (66 atoms, 12 k-points, spin-polarised): 8 to 13 s each on 16 vCPUs (AMD EPYC).", "r²SCAN+rVV10 relaxation, 4 runs (66 atoms): from 7 s (18 k-points, 2 steps) to 37 s (12 k-points, 16 steps) on 16 vCPUs, summing to 89 s.", "r²SCAN+rVV10 single point with band energies, 2 runs (66 atoms, 18 k-points): 12 s (bands at 19 k-points) and 19 s (bands at 44 k-points) on 16 vCPUs (AMD EPYC).", "Together these used 40 vCPU-minutes."]}}